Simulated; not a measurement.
{"material": "amorphous Ge₃₆Se₆₄", "family": "selector and phase-change alloys", "design": {"base": "Ge", "second": "Se", "second_percent": 64, "third": null, "third_percent": 0, "fourth": null, "fourth_percent": 0}, "nominal_atomic_percent": {"Ge": 36.0, "Se": 64.0}, "method": "One cell of this glass, which learned potentials quenched from the melt and DFT then relaxed. One cell's values scatter about the glass's. The melts were cooled under a load, which was chosen to bring six trial glasses near their measured densities. So fast a quench leaves more disorder than a real glass has, and the composition may really crystallise or unmix. VASP then calculated the cells in r²SCAN+rVV10 at one k-point, without spin. A cell counts as relaxed if no force is over 0.15 eV/Å. A learned potential proposes how the ions follow a strain or a field, and directions in which it slides are pinned. That can leave one cell's modulus a fifth too high. The moduli are Voigt's averages, an upper bound. Neighbours are counted within 0.4 Å of the sum of their covalent radii but not across four-membered rings, and their means are over the atoms. The mean bond length averages each kind of bond's median. The formation energy is from the elements' crystals and molecules, whose runs had their own cutoff and k-meshes, with no correction. The electrons' responses are plain r²SCAN's. The spectrum is of independent electrons on a finer mesh, with the empty bands raised by HSE06's shift. Tauc's line is fitted where α is 100,000 to 400,000 per cm. The index is at 1550 nm, from that spectrum alone. The index leaves out the defects' absorption, below the Tauc gap or under 0.25 eV in r²SCAN. A nearly gapless cell's index can be a fifth from the others'.", "check_against_measurements": {"summary": "Against measurements on chalcogenide films and glasses, this method's mean error, and its root-mean-square error in a change, were: density 3% low and 4% (32 cases, and 1 with no value); Young's modulus 14% low and 20% (32 cases); index 7% high and 11% (18 cases); dielectric constant κ 4% high and 24% (8 cases, and 2 with no value); Tauc gap 22% low and 29% (27 cases). Over amorphous materials of all sorts, they were 1% high and 2% for 50 bond lengths, and 1% high and 13% for 53 coordination numbers. Between like materials the Tauc gap did no better than predicting no change. There were too few cases to judge dielectric constant κ. No formation energy or thermal conductivity was compared.", "properties": {"density": {"bar": "met", "least_change_taken_as_resolved": "10%"}, "Young's modulus": {"bar": "missed, with an error in a change of 20%, against a bar of 13% and 44% for predicting no change", "least_change_taken_as_resolved": "22%"}, "refractive index": {"bar": "missed, with an error in a change of 11%, against a bar of 3.5% and 22% for predicting no change", "least_change_taken_as_resolved": "13%"}, "mean bond length": {"bar": "missed, with an error in a change of 2.7% among films, against a bar of 2% and 22% for predicting no change", "least_change_taken_as_resolved": "4%"}, "mean coordination number": {"bar": "missed, with an error in a change of 13% (15% among films), against a bar of 10% and 69% for predicting no change", "least_change_taken_as_resolved": "17%"}}, "failed": {"Tauc gap, between like materials": "an error in a change of 29%, against a bar of 9% and 24% for predicting no change"}}, "atoms_in_the_cell": {"Ge": 36, "Se": 64}, "density_g_per_cm3": 4.194, "youngs_modulus_gpa": 16.163, "mean_coordination": 2.72, "mean_bond_length_angstrom": 2.383, "formation_energy_ev_per_atom": -0.2, "static_dielectric_constant": 8.93, "refractive_index": 2.512, "tauc_gap_ev": 1.717, "bulk_modulus_gpa": 12.324, "shear_modulus_gpa": 6.307, "electronic_dielectric_constant": 6.115, "hse06_gap_between_levels_at_gamma_ev": 1.434, "failures": [], "structure_from_the_learned_potential": {"cubic_cell_side_angstrom": 14.466, "positions_angstrom": {"Ge": [[6.669, 14.087, 3.046], [10.535, 9.484, 9.884], [11.8, 11.879, 2.926], [3.522, 3.294, 14.063], [10.678, 2.651, 2.699], [1.601, 10.194, 12.727], [3.306, 11.465, 0.383], [10.452, 8.224, 13.329], [5.81, 8.958, 10.435], [1.353, 2.856, 11.17], [8.181, 8.161, 0.84], [4.495, 13.021, 2.623], [7.61, 5.703, 3.13], [8.958, 4.376, 5.627], [9.069, 3.572, 11.22], [12.533, 3.419, 10.595], [10.515, 12.39, 6.157], [7.596, 10.617, 7.542], [8.38, 11.031, 12.096], [14.231, 2.578, 1.765], [8.508, 13.854, 0.494], [13.687, 8.996, 11.428], [1.5, 6.402, 5.884], [3.924, 1.192, 9.118], [2.595, 5.204, 2.702], [14.098, 6.997, 3.645], [10.373, 3.034, 7.977], [3.395, 11.256, 7.48], [5.208, 6.361, 0.527], [4.035, 8.225, 7.777], [12.536, 9.357, 5.269], [14.124, 12.509, 6.288], [4.437, 14.358, 5.907], [11.049, 1.821, 13.713], [5.619, 2.902, 11.15], [13.236, 0.559, 4.099]], "Se": [[9.382, 1.781, 9.724], [3.944, 7.128, 2.351], [9.227, 8.035, 11.29], [4.069, 9.669, 5.866], [6.174, 7.55, 8.341], [11.06, 13.93, 4.259], [12.246, 12.262, 7.727], [3.296, 13.803, 0.754], [8.261, 12.393, 2.414], [6.402, 0.863, 5.042], [12.702, 2.82, 8.286], [10.37, 10.549, 4.613], [6.692, 4.884, 5.142], [3.384, 3.075, 1.95], [3.765, 5.516, 13.285], [9.726, 5.308, 7.653], [12.279, 8.277, 3.011], [6.203, 8.269, 13.999], [9.979, 5.117, 3.542], [3.497, 9.863, 9.469], [6.796, 4.692, 1.157], [12.541, 1.404, 11.924], [0.113, 0.342, 6.01], [10.63, 11.505, 11.059], [1.284, 10.282, 0.606], [5.278, 1.908, 13.254], [1.372, 8.031, 11.779], [14.099, 0.001, 2.035], [7.036, 4.799, 10.988], [7.653, 8.064, 3.147], [0.397, 5.628, 1.845], [11.973, 3.51, 0.67], [9.589, 9.994, 0.282], [10.885, 14.241, 0.454], [1.074, 11.548, 7.911], [2.573, 14.255, 10.465], [9.55, 2.108, 5.957], [12.85, 2.91, 4.036], [8.844, 2.576, 13.332], [12.657, 8.455, 9.414], [4.866, 10.771, 2.001], [2.982, 13.257, 4.444], [13.976, 11.33, 4.22], [6.222, 1.194, 9.603], [10.895, 5.071, 11.055], [3.768, 11.125, 12.548], [6.955, 11.092, 9.92], [12.771, 8.003, 13.383], [3.464, 3.517, 10.064], [9.643, 9.206, 7.746], [2.18, 6.749, 8.089], [8.552, 12.986, 7.147], [7.347, 1.251, 1.496], [13.67, 5.874, 5.731], [1.473, 8.288, 4.44], [5.02, 12.962, 7.755], [14.261, 11.285, 11.652], [7.552, 13.327, 12.908], [0.022, 4.761, 10.888], [1.457, 2.286, 13.458], [2.795, 4.627, 4.983], [0.668, 1.001, 9.818], [3.284, 1.715, 6.916], [9.583, 6.402, 0.096]]}}, "structure_relaxed_by_dft": {"cubic_cell_side_angstrom": 14.481, "positions_angstrom": {"Ge": [[6.641, 14.141, 2.939], [10.48, 9.376, 9.861], [11.502, 11.904, 2.874], [3.606, 3.444, 14.132], [10.703, 2.665, 2.785], [1.578, 10.266, 12.568], [3.232, 11.529, 0.334], [10.521, 8.217, 13.33], [5.481, 9.072, 10.527], [1.599, 3.135, 11.148], [8.267, 8.233, 0.888], [4.415, 13.154, 2.617], [7.698, 5.783, 3.228], [9.023, 4.447, 5.773], [9.106, 3.633, 11.308], [12.631, 3.487, 10.715], [10.477, 12.291, 6.203], [7.496, 10.618, 7.559], [8.292, 10.94, 12.114], [14.274, 2.504, 1.905], [8.521, 13.875, 0.355], [13.699, 8.957, 11.289], [1.325, 6.434, 5.901], [4.275, 0.544, 8.985], [2.595, 5.245, 2.766], [14.013, 7.028, 3.525], [10.475, 3.058, 8.104], [3.597, 10.939, 6.632], [5.288, 6.458, 0.648], [3.899, 7.928, 7.893], [12.463, 9.323, 5.098], [14.142, 12.223, 6.196], [4.525, 0.076, 5.943], [11.123, 1.844, 13.789], [5.507, 3.105, 11.132], [13.158, 0.432, 4.222]], "Se": [[9.509, 1.809, 9.861], [3.985, 7.164, 2.475], [9.232, 7.939, 11.346], [4.253, 8.559, 5.71], [5.831, 7.116, 8.9], [10.931, 13.929, 4.356], [12.268, 11.958, 7.655], [3.223, 13.871, 0.7], [8.211, 12.412, 2.274], [6.49, 0.932, 4.919], [12.81, 2.887, 8.393], [10.216, 10.504, 4.592], [6.787, 5.061, 5.289], [3.507, 3.169, 2.006], [3.891, 5.673, 13.39], [9.801, 5.332, 7.82], [12.202, 8.28, 2.787], [6.265, 8.368, 14.09], [10.05, 5.167, 3.668], [3.539, 9.984, 9.102], [6.888, 4.76, 1.268], [12.642, 1.452, 12.015], [0.024, 0.103, 6.108], [10.579, 11.383, 11.051], [1.204, 10.333, 0.441], [5.318, 2.07, 13.25], [1.416, 8.085, 11.64], [14.052, 14.414, 2.147], [7.119, 4.891, 11.071], [7.697, 8.135, 3.197], [0.417, 5.596, 1.801], [12.075, 3.497, 0.787], [9.731, 10.011, 0.291], [10.902, 14.279, 0.499], [1.174, 11.014, 7.45], [2.662, 14.393, 10.629], [9.605, 2.163, 6.074], [12.891, 2.818, 4.154], [8.942, 2.677, 13.454], [12.595, 8.35, 9.327], [4.655, 10.841, 2.096], [2.967, 13.631, 4.429], [13.785, 11.306, 4.008], [6.331, 1.368, 9.76], [10.951, 5.121, 11.13], [3.734, 11.254, 12.496], [6.891, 11.103, 9.946], [12.848, 8.01, 13.313], [3.551, 4.117, 10.187], [9.48, 9.107, 7.766], [1.832, 6.699, 8.164], [8.542, 12.963, 7.219], [7.353, 1.252, 1.376], [13.506, 5.891, 5.589], [1.376, 8.28, 4.395], [5.123, 13.14, 7.779], [14.224, 11.274, 11.456], [7.674, 13.372, 12.746], [0.028, 4.899, 10.994], [1.547, 2.516, 13.447], [2.68, 4.658, 5.055], [0.908, 1.244, 9.85], [3.434, 1.805, 7.156], [9.619, 6.425, 0.134]]}}, "run_times": ["melt and quench on a learned NEP in LAMMPS, and an anneal on PET-MAD-S 1.6, 6 runs (100 atoms): 1,339 to 1,362 s each on 4 vCPUs (AMD EPYC).", "r²SCAN+rVV10 relaxation in VASP, 6 runs (100 atoms): 632 to 1,674 s each on 16 vCPUs (AMD EPYC, Intel Xeon).", "r²SCAN response to a field in VASP, 4 runs (100 atoms): 1,299 to 1,549 s each on 16 vCPUs (AMD EPYC).", "r²SCAN+rVV10 force constants in VASP, 4 runs (100 atoms): 442 to 627 s each on 16 vCPUs (AMD EPYC, Intel Xeon).", "r²SCAN+rVV10 elastic constants in VASP, 6 runs (100 atoms): 721 to 1,380 s each on 16 vCPUs (AMD EPYC, Intel Xeon).", "HSE06 levels in VASP, 4 runs (100 atoms): 138 to 206 s each on 16 vCPUs (AMD EPYC).", "r²SCAN optical spectrum in VASP, 4 runs (100 atoms): 346 to 585 s each on 16 vCPUs (AMD EPYC, Intel Xeon)."]}